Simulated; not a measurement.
{"formula": "CuSeO4", "space_group": "C222_1", "property": "band gap", "method": {"name": "HSE06, without phonons or spin–orbit coupling", "program": "dft", "known_error": "In our tests on nine magnetic oxides of copper, HSE06's gap was always wider than the measured one, by 1.4 eV on average."}, "notes": ["The least direct gap is taken within one spin.", "HSE06's band edges were sought on its k-mesh, at points where the ground state's bands lie at or near their edges, and where its own levels pointed to a narrower gap. So a place that symmetry doesn't fix is usually taken from those bands, and is only rough.", "Excitations within a partly filled d shell can absorb light far below this gap.", "Coordinates of k are in the reciprocal axes of the conventional cell.", "The remaining notes are on the crystal's structure and ground state.", "r²SCAN binds monovalent Cu in oxides too weakly against divalent Cu and the metal, by about 0.1 eV for each Cu atom in our test against measurement. So it makes Cu₂O unstable against CuO and Cu, though the real one is stable.", "r²SCAN can choose the wrong magnetic order, or give one to a crystal that really has none."], "caution": "The crystal's structure or ground state is in some doubt; see the notes after the results.", "structure": {"cell": {"a": 5.318, "b": 8.186, "c": 7.712}, "sites": [["Cu", "4b", 0, 0.2066, 0.25], ["Se", "4a", 0.394, 0, 0], ["O", "8c", 0.074, 0.3415, 0.0493], ["O", "8c", 0.2204, 0.0344, 0.1727]], "relaxed_in": "r²SCAN", "starting_structure": "a calculated one from the Alexandria database"}, "values": {"band_gap_eV": 3.78, "gap_type": "between opposite spins", "valence_top_at": "zone-boundary point k = (0, 1, 0)", "conduction_bottom_at": "near k = (0, 0.25, 0)", "least_direct_gap_eV": 3.88, "least_direct_gap_at": "zone-boundary point k = (0, 1, 0)", "sizes_of_the_largest_moments_within_atomic_spheres_μB": {"Cu": 0.78}}, "measured": ["Measured on CuO4Se (Pnma): ordered moment 0.9 μB (for Cu, give or take 0.1, at 7.2 K, by neutron diffraction, on a powder).", "Measured on CuSeO4 (Pnma): ordered moment 0.9 μB (for Cu, 7.2 K)."], "ground_state": {"method": "r²SCAN", "program": "dft", "energy_above_hull_meV_per_atom": 54, "band_gap_eV": 1.24, "magnetic_order": "ferromagnetic", "kind_of_order_is_decided_in_this_method": false}, "notes_on_the_results": {"notes": ["The valence top is in the majority spin, and the conduction bottom in the other.", "The remaining notes are on the crystal's structure and ground state.", "The crystal lies 54 meV per atom above another structure of this formula, one from the Materials Project in space group Pnma.", "The magnetic order is undecided, since the lowest states are too close to rank with confidence.", "The gap depends on the order: in r²SCAN and on the same k-points, another state, with opposed spins and no net moment, has a gap that is 0.10 eV wider."]}, "run_times": {"this_property": ["HSE06 single point with band energies (12 atoms, 63 k-points, bands at 7 k-points, spin-polarised): 45 s on 16 vCPUs (AMD EPYC)."]}}